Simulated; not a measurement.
{"formula": "Cs3Rb2H5", "space_group": "C2/m", "property": "band gap", "method": {"name": "HSE06, without phonons or spin–orbit coupling, but for the values that name the coupling", "program": "dft", "known_error": "In our tests on 150 semiconductors to which it gave 1 to 4 eV, HSE06 missed the measured gap by 0.3 eV on average, and was up to about 1 eV too narrow in ionic ones."}, "notes": ["Coordinates of k are in the reciprocal axes of the conventional cell."], "values": {"band_gap_eV": 3.26, "gap_type": "indirect", "valence_top_at": "zone-boundary point k = (0, 0, 0.5)", "conduction_bottom_at": "zone-boundary point k = (1, 0, −0.5)", "least_direct_gap_eV": 3.31, "least_direct_gap_at": "zone-boundary point k = (0, 0, 0.5)", "band_gap_with_spin_orbit_eV": 3.26}, "structure": {"cell": {"a": 15.549, "b": 4.145, "c": 11.155, "beta": 125.51}, "sites": [["Cs", "2a", 0, 0, 0], ["Cs", "4i", 0.3868, 0, 0.6247], ["Rb", "4i", 0.1803, 0, 0.7818], ["H", "2d", 0, 0.5, 0.5], ["H", "4i", 0.2132, 0, 0.2978], ["H", "4i", 0.3927, 0, 0.0891]], "relaxed_in": "r²SCAN+rVV10", "starting_structure": "a calculated one from the Alexandria database"}, "ground_state": {"method": "r²SCAN+rVV10", "program": "dft", "energy_above_hull_meV_per_atom": 66, "band_gap_eV": 2.62, "magnetic_order": "none"}, "notes_on_the_results": {"notes": ["Spin–orbit coupling doesn't change the gap in r²SCAN on this structure, and so is taken not to change HSE06's."]}, "run_times": {"this_property": ["HSE06 single point with band energies (10 atoms, 36 k-points, bands at 4 k-points): 14 s on 16 vCPUs (Intel Xeon).", "r²SCAN single point, 2 runs (10 atoms): 9 s (36 k-points) and 21 s (135 k-points) on 4 vCPUs (Intel Xeon).", "r²SCAN single point with band energies (10 atoms, 36 k-points, bands at 88 k-points): 11 s on 16 vCPUs (Intel Xeon).", "r²SCAN single point with band energies, 2 runs (10 atoms, 36 k-points): 15 s (bands at 6 k-points) and 18 s (bands at 47 k-points) on 4 vCPUs (Intel Xeon).", "r²SCAN+SOC single point with band energies (10 atoms, 36 k-points, with a search for the band edges over many further k-points): 10 s on 16 vCPUs (Intel Xeon).", "Together these used 14 vCPU-minutes.", "Of these, the runs added for a study of the band edges with spin–orbit coupling (methods run: r²SCAN, r²SCAN+SOC) used 9.8 vCPU-minutes.", "A calculation may also rest on runs that weren't added for it."]}}